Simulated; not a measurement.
{"step": "Al(N(CH3)2)(CH3)* → Al(N(CH3)2)* + CH3*", "face": "D0₂₃-ZrAl₃(110)", "about": "Part of a network of reactions for the thermal atomic layer deposition of ZrAl3 on itself. The slab was cut from the crystal at rev-vdW-DF2's lattice (a = 4.007, c = 17.296 Å), and is 8.6 Å thick, with its lowest 57% of atoms held and Al outermost. In rev-vdW-DF2 it had the lowest surface energy of 26 endings of 5 low-index faces that aren't polar, each in its smallest cell, at chemical potentials midway between those of the film's equilibria with its two neighbouring solids. In rev-vdW-DF2's tests of this slab with Cl, CO and an adatom, a finer k-mesh than the energies' moved an energy of adsorption by up to 0.03 eV (1.9%), a wider cell (where the site was the same) by 0.01 eV (0.7%), and more held layers by 0.05 eV (3.6%), where the percentages are of those energies' mean size. The film is taken to be this form of the crystal, though it may grow in another, or be amorphous.", "method": "Plane-wave PAW DFT in our DFT code. rev-vdW-DF2 made the structures and vibrations, from starts that learned potentials proposed, and r²SCAN+rVV10, optB88-vdW and RPBE are single points on those structures. optB88-vdW is close kin to rev-vdW-DF2, so their agreement shows little, and RPBE has no dispersion, so it binds large fragments too weakly. A star marks what is adsorbed. Each fragment is alone in its cell on a clean face, where a film that grows is crowded and rough. Energies are electronic, with no zero-point energy unless they say so. The slab is Al66Zr18, with its lowest 48 atoms held, in a cell of 1.47 nm² by 27.5 Å, with a dipole correction. Its k-mesh is 2×2 shifted for structures and 3×3 shifted for energies, which are extrapolated from a Gaussian smearing of 0.2 eV. Each energy had a search for lower electronic states. rev-vdW-DF2's also tested for a magnet, and the other methods have spin only where it found one. Wavenumbers are with the slab held still, so by the reduced mass the stretch of a bond to one of its atoms is too low, by up to about half where that atom is much the lighter. Reactants and products are each at their lowest found, and apart, from runs that aren't among those timed here. Atoms count as bonded within 1.22 times the sum of their covalent radii plus 0.1 Å, and hollows of different stacking aren't told apart.", "search": "The learned potential PET-MAD began 18 scans and 40 guesses with the bonds half made, and refined the lowest, which it also tried at 24 other places. Another learned potential climbed from 32 copies of the lowest tops. DFT tried 2 of the lowest paths, and a lower one may exist. Moves between sites and conformers are taken to be faster than the step. One calculator jumped between all these structures, which is the likely cause of any warning on its trajectory's energy.", "known_errors": ["Against 15 barriers of small molecules on Ru, Rh, Ir and NiAl, derived from measurements (three are those of functionals that match molecular beams, one of them RPBE), the mean absolute error was 0.41 eV (46% of the mean size) in rev-vdW-DF2, 0.50 (55%) in r²SCAN+rVV10, 0.35 (39%) in optB88-vdW and 0.16 (18%) in RPBE. On average rev-vdW-DF2 put the 7 from the gas 0.56 eV (77%) too low, the 5 splittings on the surface 0.29 eV (31%) too low and the 3 recombinations 0.28 eV (22%) too high. In rev-vdW-DF2, 29 differences between them of over 0.2 eV (0.87 on average) were 58% off, and 86% had the right sign. So rev-vdW-DF2 missed our pass mark (0.2 eV and 25%, with differences under 50% off and 85% right in sign). RPBE met it. Trends between faces are barely tested. No measured case had a halogen, a precursor or a large ligand, or was on Mo or a silicide.", "In all 26 whole reactions that were checked against tabulated enthalpies (of metal halides, carbonyls and RuO₄), all four methods put the way from the gaseous precursor to the film too far uphill, by a mean 1.6 to 1.9 eV a molecule (47% to 57% of the mean size). Their spread doesn't show this error, and how it's shared among the steps is unknown.", "A random 162 steps were searched again on PET-MAD alone, about three times as hard and from another seed. In rev-vdW-DF2 its top was over 0.1 eV lower (about 14% of a typical barrier) in 24, and that much higher in 11. Only 10 of the lower ones were converged saddles that lead to the products, and those were at most 0.5 eV lower.", "As a test of the program alone, VASP made r²SCAN+rVV10 single points on the same structures for 1099 steps of smaller fragments without spin. Its barriers differed from our DFT code's by a mean 0.004 eV (0.6% of their mean size), and by at most 0.03."], "outcome": "The top is a saddle that was converged on DFT's forces, with a negative curvature along its mode. DFT relaxations from its two sides gave the structures before and after it. Those could stop at 0.05 eV/Å, so either may be a shelf and no true minimum.", "top_above_the_reactants_eV": {"rev-vdW-DF2": 0.79, "r²SCAN+rVV10": 0.83, "optB88-vdW": 0.81, "RPBE": 0.77, "range": "0.06 eV, 7% of their mean size (0.04 eV without RPBE)"}, "reaction_energy_eV": {"rev-vdW-DF2": 0.66, "r²SCAN+rVV10": 0.68, "optB88-vdW": 0.67, "RPBE": 0.57, "range": "0.11 eV, 17% of their mean size (0.02 eV without RPBE)", "signs": "agree"}, "rates": {"about": "By transition-state theory, at kT/h over the highest in free energy of the top and the two sides, with no tunnelling, diffusion or count of equivalent paths. Where two fragments meet, a constant is per site, and is to be multiplied by both coverages. The adsorbate's atoms vibrate harmonically on a rigid slab, with imaginary modes and those under 50 cm⁻¹ raised to that, which understates the entropy of what is loosely bound.", "°C": [200, 300, 400], "forward": {"rev-vdW-DF2_zero_point_change_to_the_top_eV": -0.04, "rev-vdW-DF2_prefactor_over_the_top_at_300_°C_per_s": "1.5e+12", "log10_rate_constant_per_s": {"rev-vdW-DF2": [4.2, 5.6, 6.6], "r²SCAN+rVV10": [3.7, 5.2, 6.2], "optB88-vdW": [3.9, 5.4, 6.4], "RPBE": [4.3, 5.7, 6.7], "range": [0.6, 0.5, 0.5], "range_without_RPBE": [0.5, 0.4, 0.4]}}, "backward": {"rev-vdW-DF2_zero_point_change_to_the_top_eV": -0.03, "rev-vdW-DF2_prefactor_over_the_top_at_300_°C_per_s": "1.9e+12", "log10_rate_constant_per_s": {"rev-vdW-DF2": [11.2, 11.4, 11.5], "r²SCAN+rVV10": [10.9, 11.2, 11.4], "optB88-vdW": [11.0, 11.2, 11.4], "RPBE": [10.4, 10.7, 11.0], "range": [0.8, 0.7, 0.5], "range_without_RPBE": [0.3, 0.2, 0.1]}}}, "in_rev-vdW-DF2": {"apart": {"Al(N(CH3)2)(CH3)*": "Al to 4 Al and 1 Zr; N to 1 Al", "Al(N(CH3)2)*": "Al to 5 Al; N to 1 Al", "CH3*": "C to 1 Al"}, "along_the_path": {"before": {"eV_against_the_top_on_the_structures_mesh": -0.81, "parting_Al1–C2_Å": 1.98, "bonded": "Al to 4 Al and 1 Zr; N to 1 Al"}, "top": {"eV_against_the_top_on_the_structures_mesh": 0.0, "parting_Al1–C2_Å": 2.62, "bonded": "Al to 4 Al and 1 Zr; C to 1 Al; N to 1 Al"}, "after": {"eV_against_the_top_on_the_structures_mesh": -0.14, "parting_Al1–C2_Å": 3.54, "bonded": "Al to 4 Al and 1 Zr; C to 1 Al; N to 1 Al"}}, "at_the_top": {"bonds_to_the_slab_Å": {"Al1–Zr(s)": [2.65], "Al1–Al(s)": [2.68, 2.73, 2.81, 3.15], "C2–Al(s)": [2.09], "N10–Al(s)": [2.16]}, "own_bonds_Å": {"Al1–N10": 1.93, "C6–N10": 1.48, "N10–C11": 1.48}, "bader_charge_e": -1.06, "bader_charges_e": {"Al1": 0.62, "C2": -0.71, "C6": 0.3, "N10": -1.5, "C11": 0.28}, "work_function_eV": {"clean": 4.21, "with_it": 3.66}, "d_band_centre_of_the_bonded_atoms_when_clean_eV": 1.24, "largest_move_of_a_slab_atom_Å": 0.27, "wavenumbers_cm-1": "100i 79 94 100 112 145 169 180 212 239 255 261 349 384 398 521 543 609 887 1019 1074 1096 1132 1190 1207 1351 1384 1401 1409 1415 1432 1438 1454 2736 2892 2894 2929 2950 2959 2965 2990 2992", "structure_Å": "Al1 0.00 0.00 1.05; C2 -2.32 -0.25 2.25; H3 -3.06 0.33 2.84; H4 -2.51 -1.32 2.42; H5 -1.37 -0.02 2.80; C6 1.80 -1.65 2.72; H7 1.29 -2.49 2.23; H8 1.36 -1.51 3.73; H9 2.86 -1.92 2.85; N10 1.68 -0.42 1.91; C11 2.36 0.70 2.60; H12 2.25 1.63 2.02; H13 3.44 0.48 2.70; H14 1.94 0.86 3.61; Zr(s) -0.29 -0.23 -1.57; Al(s) -0.79 2.38 0.09; Al(s) -2.68 0.24 0.25; Al(s) 2.36 -0.73 -0.11; Al(s) 0.26 -2.80 -0.36"}}, "run_times": ["a search for a fragment's poses with the learned potential PET-MAD (98 atoms): 815 s on 16 vCPUs (AMD EPYC).", "a search for a step's saddles with the learned potential PET-MAD (98 atoms): 1,469 s on 16 vCPUs (AMD EPYC).", "rev-vdW-DF2 search for a saddle and its ends in our DFT code, with the learned potential PET-MAD choosing the steps (98 atoms): 988 s on 16 vCPUs (Intel Xeon).", "rev-vdW-DF2 relaxation of a slab in our DFT code (84 atoms): 34 s on 16 vCPUs (Intel Xeon).", "rev-vdW-DF2 single point on a slab in our DFT code, with a search for lower electronic states, 3 runs (84 to 98 atoms): 20 to 343 s each on 16 vCPUs (AMD EPYC).", "r²SCAN+rVV10 single point on a slab in our DFT code, with a search for lower electronic states, 2 runs (84 to 98 atoms): 112 to 229 s each on 16 vCPUs (AMD EPYC).", "optB88-vdW single point on a slab in our DFT code, with a search for lower electronic states, 2 runs (84 to 98 atoms): 71 to 102 s each on 16 vCPUs (AMD EPYC, Intel Xeon).", "RPBE single point on a slab in our DFT code, with a search for lower electronic states, 2 runs (84 to 98 atoms): 30 to 46 s each on 16 vCPUs (AMD EPYC).", "searches for saddles and their ends with a learned potential, and not DFT (98 atoms): 18 s on one shared H100.", "rev-vdW-DF2 force constants of an adsorbate by finite differences in our DFT code, 3 runs (98 atoms): 443 to 1,287 s each on 16 vCPUs (Intel Xeon)."]}